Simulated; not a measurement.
{"formula": "C5H9N3S", "space_group": "P-1", "property": "effective masses", "method": {"name": "r²SCAN+rVV10 without spin–orbit coupling or phonons, as the bare bands' conductivity masses, averaged over each edge's carriers at 300 K", "program": "The DFT code and BoltzTraP2 26.3.1"}, "notes": ["A carrier's mass is the harmonic mean over directions.", "The distance to the next band is the least at one k-point, among the states within 0.1 eV of the edge.", "Coordinates of k are in the reciprocal axes of the conventional cell.", "The remaining notes are on the crystal's structure and ground state.", "In a crystal of molecules, the gap in r²SCAN+rVV10 was typically 35 to 45% narrower than by G₀W₀ in our tests."], "caution": "Some of these results are doubtful; see the notes after them.", "structure": {"cell": {"a": 5.831, "b": 7.729, "c": 8.888, "alpha": 107.53, "beta": 100.43, "gamma": 106.05}, "sites": [["C", "2i", 0.0025, 0.4197, 0.2826], ["C", "2i", 0.0974, 0.2537, 0.8975], ["C", "2i", 0.1442, 0.2251, 0.422], ["C", "2i", 0.1923, 0.3592, 0.3534], ["C", "2i", 0.3321, 0.1551, 0.4953], ["H", "2i", 0.0468, 0.8391, 0.5775], ["H", "2i", 0.1744, 0.9492, 0.0681], ["H", "2i", 0.1903, 0.6536, 0.7225], ["H", "2i", 0.2714, 0.7891, 0.1449], ["H", "2i", 0.2742, -0.0025, 0.4365], ["H", "2i", 0.3172, 0.4893, 0.8661], ["H", "2i", 0.3526, 0.1872, 0.627], ["H", "2i", 0.3796, 0.426, 0.3486], ["H", "2i", 0.5146, 0.2203, 0.4814], ["N", "2i", 0.058, 0.5564, 0.226], ["N", "2i", 0.135, 0.8391, 0.1107], ["N", "2i", 0.1371, 0.3988, 0.8393], ["S", "2i", 0.3434, 0.1954, 0.971]], "relaxed_in": "r²SCAN+rVV10", "starting_structure": "a measured one from the Crystallography Open Database"}, "values": {"electron_mass_mₑ": 2.4, "electron_masses_by_direction_mₑ": {"at 19° from [01−1]": 1.0, "at 11° from [011]": 4.8, "at 4° from the normal to the bc plane": 36}, "electron_density_of_states_mass_mₑ": 5.5, "effective_density_of_conduction_states_at_300_K_per_cm3": 3.2e+20, "conduction_bottom_at": "near k = (0.29, 0.05, −0.42)", "distance_to_the_next_conduction_band_eV": 0.26, "hole_mass_mₑ": 6.7, "hole_masses_by_direction_mₑ": {"at 7° from b": 2.6, "at 4° from [10−1]": 25, "at 26° from the normal to the bc plane": 33}, "hole_density_of_states_mass_mₑ": 9.6, "effective_density_of_valence_states_at_300_K_per_cm3": 7.5e+20, "valence_top_at": "near k = (−0.41, 0.49, 0.23)", "distance_to_the_next_valence_band_eV": 0.02}, "ground_state": {"method": "r²SCAN+rVV10", "program": "dft", "energy_above_hull_meV_per_atom": 208, "magnetic_order": "none"}, "notes_on_the_results": {"notes": ["The remaining notes are on the crystal's structure and ground state.", "Its volume ends 8% smaller than in the measured structure from which it began. The calculation leaves out thermal and zero-point expansion.", "Another structure of this formula, a measured one (COD 2201354) in space group P2_1/c, made of separate C₅H₉N₃S molecules whose atoms are bonded differently, lies 31 meV per atom below the crystal."], "on_the_method": {"known_error": "We have no test on crystals of molecules or on bands as narrow as its holes', whose masses depend strongly on the functional, and whose real carriers often hop as small polarons."}}, "run_times": {"this_property": ["r²SCAN+rVV10 single point with band energies, 6 runs (36 atoms, 36 k-points): from 7 s (bands at 2 k-points) to 20 s (bands at 320 k-points) on 16 vCPUs (AMD EPYC), summing to 84 s.", "BoltzTraP2, band interpolation and Boltzmann transport (36 atoms, 6 bands, 592 irreducible k-points): 9 s on 4 vCPUs (AMD EPYC).", "Together these used 23 vCPU-minutes."]}}